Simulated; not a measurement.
{"formula": "BaIrO4", "space_group": "P-1", "property": "shifts of the vibrations at Γ with pressure", "method": {"name": "harmonic modes at Γ, from force constants by displacements in r²SCAN, in cells with 2% less and more volume, with the shape and atoms relaxed, in the same magnetic order", "program": "The DFT code, with our own scripts for the modes and their slopes", "known_error": "We haven't tested a magnet's slopes against measurement, but in 14 insulators without moments, half of 62 measured slopes, all under 10 cm⁻¹ per GPa, were met within 0.4."}, "notes": ["A Grüneisen parameter is −d ln ν/d ln V, and a slope is that times the frequency over the bulk modulus, both at zero pressure and 0 K.", "A line whose frequency is imaginary or zero is given no shift.", "In our tests, two codes' Grüneisen parameters differed by up to 0.15 for lines above 170 cm⁻¹, and mostly by up to 0.4 for those from 90 to 150, and none under 90 was compared. For a line near 90 cm⁻¹ that pressure softens fast, they were −5.9 and −4.4.", "Polar modes are taken at their transverse frequencies.", "The cell's angles change too, so the axes' changes needn't add up to the volume's.", "A negative frequency is an imaginary one.", "Wavevectors q are in the reciprocal axes of the conventional cell.", "The values leave out spin–orbit coupling.", "The remaining notes are on the crystal's structure and ground state.", "The magnetic orders were compared without spin–orbit coupling, which is strong on Ir, and can change which is lowest.", "r²SCAN can choose the wrong magnetic order, or give one to a crystal that really has none."], "caution": "Some of these results are doubtful; see the notes after them.", "values": {"highest_mode_slope_cm-1_per_GPa": 5.1, "highest_mode_gruneisen_parameter": 0.39, "least_gruneisen_parameter_of_modes_from_50_cm-1": null, "modes": [{"frequency_cm-1": -49, "symmetry": "Au", "allowed_in": "infrared", "gruneisen_parameter": null, "slope_cm-1_per_GPa": null, "kinetic_energy_and_motion": "O 46%, Ir 35%, Ba 18%"}, {"frequency_cm-1": 68, "symmetry": "Ag", "allowed_in": "Raman", "gruneisen_parameter": -0.8, "slope_cm-1_per_GPa": -0.9, "kinetic_energy_and_motion": "Ba 85%"}, {"frequency_cm-1": 88, "symmetry": "Ag", "allowed_in": "Raman", "gruneisen_parameter": null, "slope_cm-1_per_GPa": null, "kinetic_energy_and_motion": "O 50%, Ba 41%"}, {"frequency_cm-1": 94, "symmetry": "Au", "allowed_in": "infrared", "gruneisen_parameter": 1.6, "slope_cm-1_per_GPa": 2.5, "kinetic_energy_and_motion": "Ba 62%, Ir 21%, O 17%"}, {"frequency_cm-1": 108, "symmetry": "Ag", "allowed_in": "Raman", "gruneisen_parameter": 2.3, "slope_cm-1_per_GPa": 4.2, "kinetic_energy_and_motion": "Ba 87%"}, {"frequency_cm-1": 110, "symmetry": "Au", "allowed_in": "infrared", "gruneisen_parameter": 1.4, "slope_cm-1_per_GPa": 2.7, "kinetic_energy_and_motion": "Ba 50%, O 33%, Ir 17%"}, {"frequency_cm-1": 122, "symmetry": "Ag", "allowed_in": "Raman", "gruneisen_parameter": 1.4, "slope_cm-1_per_GPa": 2.9, "kinetic_energy_and_motion": "Ba 65%, O 32%"}, {"frequency_cm-1": 129, "symmetry": "Au", "allowed_in": "infrared", "gruneisen_parameter": 2.3, "slope_cm-1_per_GPa": 5.0, "kinetic_energy_and_motion": "Ba 50%, O 30%, Ir 20%"}, {"frequency_cm-1": 149, "symmetry": "Ag", "allowed_in": "Raman", "gruneisen_parameter": 2.2, "slope_cm-1_per_GPa": 5.4, "kinetic_energy_and_motion": "Ir 55%, O 41%"}, {"frequency_cm-1": 156, "symmetry": "Ag", "allowed_in": "Raman", "gruneisen_parameter": 0.7, "slope_cm-1_per_GPa": 1.8, "kinetic_energy_and_motion": "Ir 73%"}, {"frequency_cm-1": 179, "symmetry": "Au", "allowed_in": "infrared", "gruneisen_parameter": 0.27, "slope_cm-1_per_GPa": 0.8, "kinetic_energy_and_motion": "O 82%"}, {"frequency_cm-1": 225, "symmetry": "Ag", "allowed_in": "Raman", "gruneisen_parameter": 3.31, "slope_cm-1_per_GPa": 12.6, "kinetic_energy_and_motion": "O 73%, Ir 27%"}, {"frequency_cm-1": 251, "symmetry": "Au", "allowed_in": "infrared", "gruneisen_parameter": 1.67, "slope_cm-1_per_GPa": 7.1, "kinetic_energy_and_motion": "O 97%"}, {"frequency_cm-1": 252, "symmetry": "Ag", "allowed_in": "Raman", "gruneisen_parameter": 0.08, "slope_cm-1_per_GPa": 0.3, "kinetic_energy_and_motion": "O 55%, Ir 44%"}, {"frequency_cm-1": 280, "symmetry": "Ag", "allowed_in": "Raman", "gruneisen_parameter": 0.57, "slope_cm-1_per_GPa": 2.7, "kinetic_energy_and_motion": "O 54%, Ir 45%"}, {"frequency_cm-1": 296, "symmetry": "Au", "allowed_in": "infrared", "gruneisen_parameter": 1.16, "slope_cm-1_per_GPa": 5.8, "kinetic_energy_and_motion": "O 92%"}, {"frequency_cm-1": 302, "symmetry": "Ag", "allowed_in": "Raman", "gruneisen_parameter": 0.57, "slope_cm-1_per_GPa": 2.9, "kinetic_energy_and_motion": "O 86%"}, {"frequency_cm-1": 361, "symmetry": "Ag", "allowed_in": "Raman", "gruneisen_parameter": 0.77, "slope_cm-1_per_GPa": 4.7, "kinetic_energy_and_motion": "O 100%"}, {"frequency_cm-1": 379, "symmetry": "Au", "allowed_in": "infrared", "gruneisen_parameter": 0.18, "slope_cm-1_per_GPa": 1.1, "kinetic_energy_and_motion": "O 90%"}, {"frequency_cm-1": 401, "symmetry": "Au", "allowed_in": "infrared", "gruneisen_parameter": 0.22, "slope_cm-1_per_GPa": 1.5, "kinetic_energy_and_motion": "O 97%; stretches Ir–O"}, {"frequency_cm-1": 403, "symmetry": "Ag", "allowed_in": "Raman", "gruneisen_parameter": 0.12, "slope_cm-1_per_GPa": 0.8, "kinetic_energy_and_motion": "O 100%"}, {"frequency_cm-1": 432, "symmetry": "Au", "allowed_in": "infrared", "gruneisen_parameter": -0.06, "slope_cm-1_per_GPa": -0.5, "kinetic_energy_and_motion": "O 98%"}, {"frequency_cm-1": 447, "symmetry": "Ag", "allowed_in": "Raman", "gruneisen_parameter": 0.5, "slope_cm-1_per_GPa": 3.8, "kinetic_energy_and_motion": "O 100%; stretches Ir–O"}, {"frequency_cm-1": 497, "symmetry": "Ag", "allowed_in": "Raman", "gruneisen_parameter": 0.19, "slope_cm-1_per_GPa": 1.6, "kinetic_energy_and_motion": "O 100%; stretches Ir–O"}, {"frequency_cm-1": 500, "symmetry": "Au", "allowed_in": "infrared", "gruneisen_parameter": 0.45, "slope_cm-1_per_GPa": 3.8, "kinetic_energy_and_motion": "O 95%; stretches Ir–O"}, {"frequency_cm-1": 554, "symmetry": "Au", "allowed_in": "infrared", "gruneisen_parameter": 1.03, "slope_cm-1_per_GPa": 9.7, "kinetic_energy_and_motion": "O 98%; stretches Ir–O"}, {"frequency_cm-1": 591, "symmetry": "Ag", "allowed_in": "Raman", "gruneisen_parameter": 0.91, "slope_cm-1_per_GPa": 9.1, "kinetic_energy_and_motion": "O 98%; stretches Ir–O"}, {"frequency_cm-1": 628, "symmetry": "Ag", "allowed_in": "Raman", "gruneisen_parameter": 0.39, "slope_cm-1_per_GPa": 4.1, "kinetic_energy_and_motion": "O 96%; stretches Ir–O"}, {"frequency_cm-1": 679, "symmetry": "Au", "allowed_in": "infrared", "gruneisen_parameter": 0.59, "slope_cm-1_per_GPa": 6.8, "kinetic_energy_and_motion": "O 91%; stretches Ir–O"}, {"frequency_cm-1": 698, "symmetry": "Ag", "allowed_in": "Raman", "gruneisen_parameter": 0.36, "slope_cm-1_per_GPa": 4.2, "kinetic_energy_and_motion": "O 90%; stretches Ir–O"}, {"frequency_cm-1": 702, "symmetry": "Au", "allowed_in": "infrared", "gruneisen_parameter": 0.33, "slope_cm-1_per_GPa": 3.9, "kinetic_energy_and_motion": "O 90%; stretches Ir–O"}, {"frequency_cm-1": 757, "symmetry": "Au", "allowed_in": "infrared", "gruneisen_parameter": 0.6, "slope_cm-1_per_GPa": 7.7, "kinetic_energy_and_motion": "O 97%; stretches Ir–O"}, {"frequency_cm-1": 789, "symmetry": "Ag", "allowed_in": "Raman", "gruneisen_parameter": 0.39, "slope_cm-1_per_GPa": 5.1, "kinetic_energy_and_motion": "O 99%; stretches Ir–O"}], "bulk_modulus_GPa": 59, "percent_change_of_axes_for_1_percent_of_volume": {"a": 0.36, "b": 0.15, "c": 0.45}}, "structure": {"cell": {"a": 5.677, "b": 6.207, "c": 6.346, "alpha": 102.33, "beta": 109.86, "gamma": 100.52}, "sites": [["Ba", "2i", 0.1447, 0.2479, 0.3365], ["Ir", "2i", 0.4966, 0.2516, 0.9962], ["O", "2i", 0.2091, 0.139, 0.7269], ["O", "2i", 0.3077, 0.9627, 0.0667], ["O", "2i", 0.3224, 0.6602, 0.6849], ["O", "2i", 0.3229, 0.5075, 0.0783]], "relaxed_in": "r²SCAN", "starting_structure": "a calculated one from the Alexandria database"}, "ground_state": {"method": "r²SCAN", "program": "dft", "energy_above_hull_meV_per_atom": 71, "magnetic_order": "antiferromagnetic", "kind_of_order_is_decided_in_this_method": false}, "notes_on_the_results": {"notes": ["The line at 88 cm⁻¹ moves too unevenly on the two sides to have a single slope. Squeezing and stretching give Grüneisen parameters of 2.70 and 0.09. Any other figure for such a line is the mean of the two sides', and counts as no value.", "The lowest frequency is too near zero to tell whether the crystal would distort, since for such a vibration a real one under 60 cm⁻¹ can't be told from an imaginary one.", "Its harmonic spectrum, by frozen waves, has a mode of 65i cm⁻¹ at q = (1/2, 0, 1/2), so the crystal may distort at 0 K, and all of this is for the undistorted structure.", "The remaining notes are on the crystal's structure and ground state.", "The crystal's relaxation began in space group C2/c with 12 atoms in the primitive cell, and didn't keep that symmetry.", "The magnetic order is undecided, since the lowest states are too close to rank with confidence.", "Without a U, the gap in r²SCAN of a compound with moments on an open d shell can be several times too narrow."]}, "run_times": {"this_property": ["r²SCAN relaxation in a fixed cell, 11 runs (24 atoms, 120 k-points, spin-polarised): from 54 s (5 steps) to 97 s (7 steps) on 16 vCPUs (AMD EPYC), summing to 14 min.", "r²SCAN finite-difference Γ-point phonons with their ground state, 3 runs (24 atoms, 120 k-points, spin-polarised): 19 to 21 min each on 16 vCPUs (AMD EPYC), summing to 60 min.", "Together these used 20 vCPU-hours."]}}